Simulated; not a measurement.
{"formula": "HfZrBiP", "space_group": "P-6m2", "property": "plasma frequency and Fermi velocity", "method": {"name": "r²SCAN", "program": "The DFT code and BoltzTraP2 26.3.1", "known_error": "In our tests on 28 metals, its plasma frequencies missed the measured ones by 13% in the median and were mostly too high, most of all in the magnets Fe and FeSn, at 1.7 and 2.6 times the measured."}, "notes": ["BoltzTraP2 interpolated the bands from 1664 irreducible k-points. The sums over the Fermi surface are at 300 K, without spin–orbit coupling. The plasma frequency is Drude's, unscreened. All electrons are taken to have one mean free path λ, which isn't calculated. Correlations that make electrons heavier are left out."], "values": {"plasma_frequency_eV": 2.36, "rms_fermi_velocity_1e5_m_per_s": 4.33, "resistivity_times_mean_free_path_1e-16_ohm_m2": 42.9, "lowest_plasma_frequency_eV": 2.15, "highest_plasma_frequency_eV": 2.45, "resistivity_times_mean_free_path_along_best_axis_1e-16_ohm_m2": 39.6, "resistivity_times_mean_free_path_along_worst_axis_1e-16_ohm_m2": 51.5}, "structure": {"cell": {"a": 3.853, "c": 13.461}, "sites": [["Hf", "2g", 0, 0, 0.3498], ["Zr", "2h", "1/3", "2/3", 0.1529], ["Bi", "1a", 0, 0, 0], ["Bi", "1d", "1/3", "2/3", 0.5], ["P", "2i", "2/3", "1/3", 0.2538]], "relaxed_in": "r²SCAN", "starting_structure": "a calculated one from the Open Quantum Materials Database"}, "ground_state": {"method": "r²SCAN", "program": "dft", "energy_above_hull_meV_per_atom": 0, "magnetic_order": "none"}, "notes_on_the_results": {"notes": ["The plasma frequency is 2.45 eV in the ab plane and 2.15 along c, with a root mean square of 2.36. On their own k-mesh, these sums have 0.25 states per eV and atom at the Fermi level.", "The resistivity times λ is 39.6 × 10⁻¹⁶ Ω m² in the ab plane and 51.5 along c, with a harmonic mean of 42.9."]}, "run_times": {"this_property": ["r²SCAN single point with band energies, 2 runs (8 atoms, 300 k-points): 27 s (bands at 57 k-points) and 43 s (bands at 99 k-points) on 4 vCPUs (AMD EPYC).", "r²SCAN single point with band energies, 7 runs (8 atoms, 300 k-points): from 12 s (bands at 244 k-points) to 63 s (bands at 1,664 k-points) on 16 vCPUs (AMD EPYC), summing to 3.6 min.", "BoltzTraP2, band interpolation and Boltzmann transport, 5 runs (8 atoms, 9 bands): from 4 s (99 irreducible k-points) to 32 s (1,664 irreducible k-points) on 4 vCPUs (AMD EPYC), summing to 56 s.", "Together these used 67 vCPU-minutes."]}}